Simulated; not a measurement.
{"formula": "LiGa(NH2)4", "space_group": "P2_1", "property": "Pockels effect", "method": {"name": "r²SCAN perturbation theory for χ⁽²⁾, the Raman tensors and the Born charges, and r²SCAN+rVV10 finite displacements for the vibrations at Γ, in a clamped cell at 0 K and at low optical frequency", "program": "The DFT code, with our own scripts for combining those by Veithen, Gonze and Ghosez's formula", "known_error": "In our tests on ten bulk crystals with gaps over 1.5 eV in r²SCAN, a main entry was typically 16% from the measured one and 0.6 to 1.3 times it, but three or four times off against films of AlN and GaN, and other entries were rougher."}, "notes": ["r is in Voigt's notation, with x along a, y along b and z normal to both. Symmetry gives the entries that aren't listed, and all change sign in the inverted crystal.", "Each largest value is over all polarisations of the light and directions of the field. The field's sense, which isn't given, is the one that makes r positive, and its parts' signs follow that.", "A field E changes the refractive index n by −n³rE/2.", "The groups that contain hydrogen are held in one orientation here. In a real crystal such groups often turn or are disordered, which can average their share of the effect away.", "The electrons' and the ions' parts are given for the six largest entries only.", "The remaining notes are on the crystal's structure and ground state.", "The gap in r²SCAN+rVV10 is typically 20 to 30% too narrow, by our tests."], "caution": "The crystal's structure or ground state is in some doubt; see the notes after the results.", "structure": {"cell": {"a": 5.834, "b": 7.285, "c": 5.741, "beta": 103.85}, "sites": [["Li", "2a", 0.1173, 0, 0.3934], ["Ga", "2a", 0.3777, 0.2773, 0.65], ["N", "2a", 0.2382, 0.4879, 0.7594], ["N", "2a", 0.2409, 0.0613, 0.7626], ["N", "2a", 0.2459, 0.2539, 0.3113], ["N", "2a", 0.2841, 0.7793, 0.2825], ["H", "2a", 0.158, 0.0986, 0.8925], ["H", "2a", 0.113, 0.3463, 0.2558], ["H", "2a", 0.2484, 0.4864, 0.9386], ["H", "2a", 0.2206, 0.6612, 0.3386], ["H", "2a", 0.2147, 0.7814, 0.1019], ["H", "2a", 0.3191, 0.6066, 0.7314], ["H", "2a", 0.3726, -0.0228, 0.8502], ["H", "2a", 0.359, 0.2694, 0.2037]], "relaxed_in": "r²SCAN+rVV10", "starting_structure": "a calculated one from the Materials Project"}, "values": {"largest_r_pm_per_V": 1.39, "largest_n3r_pm_per_V": 6.14, "largest_n3r_over_the_permittivity_along_the_field_pm_per_V": 1.36, "of_the_largest_r": {"light_polarised": "at θ = 78° from z and φ = 121° from x", "field": "at θ = 87° from z and φ = −46° from x", "electrons_part_pm_per_V": 0.58, "ions_part_pm_per_V": 0.81, "clamped_permittivity_along_the_field": 4.58}, "of_the_largest_n3r_over_the_permittivity": {"light_polarised": "at θ = 82° from z and φ = 123° from x", "field": "at θ = 83° from z and φ = 142° from x", "refractive_index": 1.64, "r_pm_per_V": 1.36, "electrons_part_pm_per_V": 0.62, "ions_part_pm_per_V": 0.75, "clamped_permittivity_along_the_field": 4.43}, "r_pm_per_V": {"r22": -1.28, "r61": -1.11, "r52": 0.49, "r32": -0.3, "r43": 0.18, "r41": 0.09, "r12": 0.06, "r63": 0.0}, "electrons_parts_pm_per_V": {"r22": -0.3, "r61": -0.59, "r52": -0.07, "r32": -0.01, "r43": -0.01, "r41": -0.07}, "ions_parts_pm_per_V": {"r22": -0.98, "r61": -0.52, "r52": 0.56, "r32": -0.29, "r43": 0.19, "r41": 0.16}, "refractive_indices_for_light_polarised": {"at θ = 36° from z and φ = 180° from x": 1.615, "along b": 1.645, "at θ = 54° from z and φ = 0° from x": 1.648}}, "ground_state": {"method": "r²SCAN+rVV10", "program": "dft", "energy_above_hull_meV_per_atom": 6, "magnetic_order": "none"}, "notes_on_the_results": {"notes": ["The electrons' response keeps r²SCAN's own gap, which is about 3.6 eV on its k-mesh, though a mesh can miss the band edges. The cell is clamped, as above its acoustic resonances, so the part that a piezoelectric strain adds is left out.", "An assumed error of 0.06 eV/Å² in the force constants could change the largest r by about 0.33 pm/V.", "The product n³r is largest for about the same light and field as r.", "An assumed error of 0.06 eV/Å² in the force constants could change the r in the largest n³r over the permittivity by about 0.27 pm/V.", "The remaining notes are on the crystal's structure and ground state.", "The crystal lies 6 meV per atom above another structure of this formula, one from the Materials Project in space group P2_1/c."]}, "run_times": {"this_property": ["r²SCAN DFPT Raman tensors and χ⁽²⁾ with their ground state (28 atoms, 3×3×3 k-mesh, 4×4×4 k-mesh for the density and further k-points of its own for the field's response): 73 s on 16 vCPUs (Intel Xeon).", "r²SCAN+rVV10 finite-difference Γ-point phonons with their ground state (28 atoms, 40 k-points): 3.9 min on 16 vCPUs (AMD EPYC).", "r²SCAN DFPT permittivity and Born charges with their ground state (28 atoms, 40 k-points, further k-points of its own for the field's response): 22 s on 16 vCPUs (AMD EPYC).", "Together these used 88 vCPU-minutes."]}}